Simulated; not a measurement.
{"formula": "Mn(C4H4N2)2(SeCN)2", "space_group": "C2/m", "property": "relaxed structure and formation energy", "method": {"name": "r²SCAN+rVV10", "program": "dft", "known_error": "On molecular and organic crystals with hydrogen in our tests, none with a Hubbard U, it put 14 formation energies 0.1 eV per atom below their measured enthalpies, and made volumes 5% too small, on average. Its competing phases and elements may have used one too. Put on one zero, their energies agreed within 0.13 meV per atom in nine of ten, but about one magnetic run in fifty ended in another state."}, "notes": ["The hull is built from a list of measured and predicted phases of these elements, in the same method. Most of those were relaxed by a learned potential and then loosely by DFT, which in a few left the potential's cell as it was.", "In our tests the cohesive energies of 22 transition metals missed by 0.4 eV per atom on average, and a compound carries its elements' errors in proportion.", "The formation energy leaves out zero-point energy, which matters with so much hydrogen.", "An organic compound can lie far above the hull and still keep, since its bonds change only over high barriers.", "A label such as C1 counts that element's sites, in the structure's order.", "Our list of phases has no other structure of this formula, so none was compared.", "Its gap is called direct or indirect in the zone of the magnetic cell, which is twice as large as the crystal's primitive cell and folds its bands.", "Without a U, the gap in r²SCAN+rVV10 of a compound with moments on an open d shell can be several times too narrow.", "r²SCAN+rVV10 can choose the wrong magnetic order, or give one to a crystal that really has none."], "structure": {"cell": {"a": 10.308, "b": 10.465, "c": 6.937, "beta": 116.27}, "sites": [["Mn", "2a", 0, 0, 0], ["C", "4i", 0.2017, 0, 0.5041], ["C", "8j", 0.1186, 0.2329, 0.839], ["C", "8j", 0.2113, 0.3257, 0.829], ["N", "4i", 0.0956, 0, 0.3402], ["N", "8j", 0.157, 0.1568, 0.01], ["H", "8j", 0.0119, 0.2187, 0.7079], ["H", "8j", 0.1785, 0.3861, 0.6883], ["Se", "4i", 0.3677, 0, 0.7403]], "relaxed_in": "r²SCAN+rVV10", "before_relaxation": {"source": "a measured one from the Crystallography Open Database", "space_group": "C2/m", "cell": {"a": 10.444, "b": 10.541, "c": 7.253, "beta": 117.57}, "sites": [["Mn", "2a", 0, 0, 0], ["C", "4i", 0.2057, 0, 0.4968], ["C", "8j", 0.1211, 0.23, 0.8422], ["C", "8j", 0.2123, 0.3233, 0.8349], ["N", "4i", 0.106, 0, 0.3346], ["N", "8j", 0.1577, 0.1563, 0.0068], ["H", "8j", 0.0311, 0.2189, 0.7275], ["H", "8j", 0.1816, 0.3729, 0.7159], ["Se", "4i", 0.3652, 0, 0.7375]]}}, "values": {"formation_energy_eV_per_atom": 0.028, "energy_above_hull_meV_per_atom": 265, "cohesive_energy_eV_per_atom": 4.91, "band_gap_eV": 1.16, "gap_is_direct": false, "least_direct_gap_eV": 1.19, "density_g_per_cm3": 2.1, "volume_Å3_per_atom": 12.43, "magnetic_order": "antiferromagnetic", "kind_of_order_is_decided_in_this_method": true, "net_moment_μB_per_formula_unit": 0.0, "dimensions_of_bonding": 2, "is_polar": false, "nearest_neighbours_Å": {"C–H": 1.08, "C–N": 1.18, "C–Se": 1.77, "Mn–N": 2.12}, "neighbours": {"Mn": "6 N (2 at 2.12 and 4 at 2.28 Å) [MnN₆ octahedron]", "C1": "1 N at 1.18 Å and 1 Se at 1.77 Å (N–C–Se 176°)", "C2 and C3": "1 H at 1.08 Å, 1 N at 1.33 Å and 1 C at 1.39 Å (N–C–C 121 to 122°)", "N1": "1 C at 1.18 Å and 1 Mn at 2.12 Å (C–N–Mn 148°)", "N2": "2 C at 1.33 Å (117° apart) and 1 Mn at 2.28 Å", "H1 and H2": "1 C at 1.08 Å", "Se": "1 C at 1.77 Å"}, "lowest_mixture_of_other_formulas": [{"formula": "C3H6N6", "space_group": "P2_1/c", "share_of_atoms": 0.463, "formation_energy_eV_per_atom": -0.23}, {"formula": "C", "share_of_atoms": 0.278}, {"formula": "NH3", "space_group": "P2_13", "share_of_atoms": 0.148, "formation_energy_eV_per_atom": -0.365, "structure_is_from": "the Materials Project"}, {"formula": "MnSe2", "space_group": "P-3m1", "share_of_atoms": 0.111, "formation_energy_eV_per_atom": -0.685, "structure_is_by_analogy": true}], "energy_above_that_mixture_meV_per_atom": 265}, "measured": ["Measured at an unlisted temperature: a = 10.444 Å, b = 10.541 Å, c = 7.253 Å and β = 117.57° (Chemical Communications, 2010; COD 7112836). The relaxed volume is 5.2% smaller. In the measured cell, the relaxed fractional coordinates put every atom but H within 0.14 Å of its measured place, and every H within 0.24 Å. A measured place of H is often rough, above all where it was found with X-rays, which hardly see H and put it too near the atom that it is bonded to.", "Measured: volume 13.11 Å³/atom (293 K, diffraction)."], "notes_on_the_results": {"notes": ["DFT reaches this structure both by itself and after a learned potential has taken the relaxation's first steps. No distortion of lower symmetry was looked for, except any that an order of spins or orbitals brings, so the crystal may be unstable against one.", "Its volume ends 5% smaller than in the measured structure from which it began. The calculation leaves out thermal and zero-point expansion.", "The strongest bonds, judged by their lengths, form layers, and the shortest contact between those is H–H at 2.78 Å. Between atoms other than H it is Se–Se at 3.42 Å.", "The formation energy is relative to antiferromagnetic δ-Mn (lower in r²SCAN+rVV10 than its usual form), graphite, N₂ molecules, H₂ molecules and trigonal Se.", "The MnSe₂ in the mixture lies 50 meV per atom below a measured form, which is in space group Pa-3 (COD 1010097)."]}, "run_times": {"relaxation_and_ground_state": ["The learned potential PET-OMat, first guess at the structure, which DFT may not use (27 atoms): 13 s on 4 vCPUs (Intel Xeon).", "r²SCAN+rVV10 single point, 37 runs: from 7 s (27 atoms, 60 k-points, light settings) to 37 s (54 atoms, 72 k-points, spin-polarised, light settings) on 16 vCPUs, summing to 10 min.", "r²SCAN+rVV10 relaxation, 17 runs (spin-polarised): from 14 s (27 atoms, 18 k-points, 8 steps) to 84 s (54 atoms, 60 k-points, 11 steps) on 16 vCPUs, summing to 8.7 min.", "r²SCAN+rVV10 single point with band energies, 2 runs (54 atoms, 60 k-points, spin-polarised): 39 s (bands at 37 k-points) and 53 s (bands at 53 k-points) on 16 vCPUs (AMD EPYC).", "Together these used 5.4 vCPU-hours."]}}